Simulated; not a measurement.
{"formula": "Sc2ZrPd5", "space_group": "Pbam", "property": "Bader charges", "method": {"name": "r²SCAN, with Bader's analysis of the density", "program": "our DFT code", "known_error": "In our tests on over 100 crystals, our DFT code's and VASP's mean charges of an element differed by 0.01 e in the median, and by about 0.3 e at most, in perchlorates, where our DFT code's match a calculation with all the electrons."}, "notes": ["Sites are numbered by element in the order of the structure's list, and are given only where an element's atoms differ by 0.05 e or more.", "A Bader charge is not an oxidation state: in a salt it's usually smaller, and in an alloy it also counts how the atoms share the space.", "Our own script averages the atoms' charges, and gives any maximum of the density on a bond between two like atoms of a non-metal or metalloid to those atoms.", "Electrons between the atoms, as in an electride, count as an atom's unless the density has a maximum there."], "structure": {"cell": {"a": 5.622, "b": 10.374, "c": 4.706}, "sites": [["Sc", "4g", 0.142, 0.3527, 0], ["Zr", "2b", 0, 0, 0.5], ["Pd", "2d", 0, 0.5, 0.5], ["Pd", "4g", 0.1708, 0.0971, 0], ["Pd", "4h", 0.1854, 0.7498, 0.5]], "relaxed_in": "r²SCAN", "starting_structure": "a calculated one from the Alexandria database"}, "values": {"mean_charges_e": {"Sc": 1.63, "Zr": 1.71, "Pd": -0.99}, "charges_of_unlike_sites_e": {"Pd1": -0.93, "Pd2": -1.18, "Pd3": -0.84}, "mean_basin_volumes_Å3": {"Sc": 10.5, "Zr": 13.1, "Pd": 20.6}}, "ground_state": {"method": "r²SCAN", "program": "our DFT code", "energy_above_hull_meV_per_atom": 48, "magnetic_order": "none"}, "run_times": {"this_property": ["Our DFT code, r²SCAN single point with Bader charges (16 atoms, 336 k-points): 38 s on 16 vCPUs (Intel Xeon)."]}}